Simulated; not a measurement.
{"material": "amorphous SiO₂/largely crystalline HfO₂ with an oxide layer of 50% Lu and 50% Pm", "family": "dipole layers between amorphous silica and largely crystalline hafnia", "design": {"dopant": "Lu", "codopant": "Pm", "share": 50}, "added_cations_1e14_per_cm2": {"Lu": 3.63, "Pm": 3.63}, "method": "Learned potentials made this structure. NEP89 quenched the two films, and PET-MAD relaxed them, and then, with every mass set to 25 u, melted the middle of the stack at 5000 K, held it at 3200 K for 4.5 ps, cooled it to 1400 K in 9 ps and then to 100 K, and relaxed it. r²SCAN in our DFT code at 500 eV (PAW, Γ point, dipole correction) then relaxed it for up to 12 steps, towards 0.12 eV/Å. Atoms tagged 0 stayed where the potentials put them, and those tagged 2 moved as one body. The undoped stacks' and crystalline oxides' values were calculated beforehand in our DFT code, with the same PAW files. A threshold shift is the vacuum step of a blank, which is the same stack with a layer of HfO₂, less this stack's. The learned potential is poor for open 4f shells, so it melted La in place of Pm, and only the DFT relaxation tells the two apart. There Pm is trivalent, with its 4f electrons held in the core, so their levels are left out of the gap.", "check_against_measurements": "This method missed its check: for six elements, differences between mean shifts were 0.32 V off, where 0.25 was allowed and predicting no change gives 0.44. That supports a large change's direction, and not its size. The other quantities are unchecked. No measured shift was compared for Lu. No measured shift was compared for Pm.", "limits": "There is no silicon channel, gate metal or fixed charge, and the layer was put at the interface by hand. The potentials have no explicit long-range electrostatics. PET-MAD's energies favour large dipoles more than r²SCAN's do, so it probably exaggerates differences between layers. The slab's free faces can set its gap. The melt's height is fixed by an assumed volume for each oxide, which the added thickness mostly repeats.", "note": "This is one small glass. Its step scatters from glass to glass by 0.6 to 1.2 V, depending on the layer, so only the mean of many is a prediction. A state's shares are as our DFT code divides it among the atoms, and another division would give other shares.", "caution": "Some of these results are doubtful; see the notes after them.", "zero_of_the_shifts": "The blank only adds HfO₂ to HfO₂, which should shift nothing, yet its vacuum step lies 0.26 ± 0.05 V from that of the stack with no layer, for an unknown cause. So the zero of these shifts is unsure by about that much, and those from the blank were mostly more negative than the measured ones.", "threshold_shift_of_all_cells_V": {"mean": -0.48, "standard_error": 0.073, "cells": 127, "mean_from_the_stack_with_no_layer": -0.215}, "r2SCAN": {"vacuum_step_hafnia_less_silica_eV": -0.317, "slab_gap_eV": 3.987, "highest_filled_state_shares": {"O": 0.86, "Si": 0.0, "Hf": 0.01, "Lu": 0.11, "Pm": 0.01}, "lowest_empty_state_shares": {"O": 0.62, "Si": 0.12, "Hf": 0.06, "Lu": 0.05, "Pm": 0.15}, "threshold_shift_V": -1.537, "largest_force_left_eV_per_angstrom": 0.068, "dopants": {"Lu": {"effective_coordination_number": 5.13, "oxygen_bond_angstrom": 2.189, "share_of_its_oxygens_on_Si": 0.25, "share_of_its_oxygens_on_Hf": 0.5}, "Pm": {"effective_coordination_number": 4.63, "oxygen_bond_angstrom": 2.304, "share_of_its_oxygens_on_Si": 0.29, "share_of_its_oxygens_on_Hf": 0.53}}, "Si_O_Si_bridges": 45, "oxygens_on_one_Si": 6, "O_O_bonds": 0}, "structure_from_the_learned_potentials": {"cell_angstrom": [10.5, 10.5, 29.0], "elements": "O O O O O O O O O O Si O O Si O Si O Si Si Si O O Si O Si Si O O O O O O O O O Si Si Si Si O O O O Si Si Si Si O O O O O O Si O Si Si Si O Si Si O O O Si O O O O O O O Hf O O Hf O O O Hf Hf O Hf O Hf Hf Hf Hf O Hf O O Hf O O O Hf Hf Hf O O O O O O O O O O O O Hf Hf O Hf Hf O O O Hf O O Hf O O O O O Hf O O O O O O Hf O O Hf O O O O Hf Lu O Pm Pm Lu O O O O O O O Pm Pm Lu O O O Lu O", "tags": "00000010100110011001011100111000000101111111001101010010101110101011111111121122221111221121212211222221111222121122121111112121212212212211222211111111111111111111", "positions_angstrom": [[5.554, 1.892, 6.117], [6.562, 4.452, 5.608], [10.26, 9.547, 7.554], [0.335, 1.472, 8.673], [4.855, 10.169, 7.481], [3.696, 0.195, 5.14], [7.429, 3.951, 10.117], [0.95, 10.071, 5.227], [1.798, 8.814, 12.162], [6.982, 8.707, 7.582], [5.445, 3.518, 6.411], [7.93, 5.671, 14.901], [6.164, 8.329, 13.622], [2.313, 3.588, 6.044], [0.058, 5.784, 7.82], [4.913, 6.726, 9.819], [10.457, 7.046, 12.818], [0.138, 5.9, 6.205], [1.889, 1.726, 8.276], [6.372, 7.317, 12.376], [4.656, 7.613, 8.386], [1.364, 4.742, 9.885], [1.608, 7.328, 12.828], [9.662, 3.669, 9.235], [2.177, 0.62, 5.601], [10.296, 10.442, 8.883], [6.511, 9.442, 18.17], [1.966, 1.008, 11.882], [9.129, 2.224, 11.499], [8.821, 9.131, 5.524], [3.919, 3.954, 5.953], [5.776, 3.847, 8.001], [0.394, 7.495, 5.855], [2.238, 0.575, 7.209], [6.264, 9.827, 5.341], [7.49, 0.109, 9.988], [7.304, 8.705, 5.969], [3.162, 1.905, 11.164], [10.433, 5.11, 9.283], [2.989, 3.527, 11.495], [8.896, 9.98, 9.547], [6.27, 5.951, 9.639], [5.227, 7.575, 11.204], [2.585, 4.981, 10.886], [7.601, 5.665, 6.051], [6.919, 4.729, 8.805], [8.869, 0.867, 12.426], [7.549, 0.202, 11.625], [7.612, 5.646, 7.673], [3.727, 5.675, 9.981], [9.173, 5.46, 5.604], [10.166, 10.406, 12.29], [2.057, 3.175, 7.592], [10.387, 9.056, 6.011], [0.89, 9.9, 9.984], [5.102, 0.3, 5.997], [7.546, 4.864, 13.532], [5.566, 8.991, 8.347], [9.737, 6.165, 10.323], [1.103, 10.158, 11.574], [8.564, 2.815, 10.093], [7.103, 7.134, 5.514], [6.226, 5.768, 12.954], [1.957, 2.213, 5.178], [9.26, 6.451, 11.848], [1.336, 4.87, 5.694], [6.138, 9.76, 9.691], [8.807, 5.032, 12.515], [4.544, 1.43, 11.814], [7.938, 7.416, 11.847], [2.886, 1.694, 9.559], [7.704, 1.611, 9.368], [4.962, 2.889, 18.21], [1.278, 9.735, 19.952], [8.228, 4.468, 20.13], [1.253, 7.255, 22.327], [10.031, 9.515, 18.073], [6.655, 1.682, 18.214], [8.252, 5.889, 23.803], [10.003, 4.59, 23.432], [4.755, 2.006, 22.33], [4.755, 5.886, 23.799], [9.964, 5.576, 19.792], [8.225, 1.74, 20.267], [1.128, 3.047, 18.309], [8.214, 8.282, 18.474], [6.501, 9.839, 23.429], [6.506, 4.593, 23.43], [9.789, 1.686, 18.259], [6.481, 0.318, 19.728], [6.501, 8.366, 22.037], [1.222, 1.76, 20.077], [1.252, 2.004, 22.331], [1.236, 6.977, 20.169], [1.252, 8.695, 23.852], [8.251, 0.637, 23.806], [4.74, 8.284, 18.445], [10.021, 0.32, 19.759], [10.001, 9.84, 23.43], [3.004, 3.116, 22.046], [10.003, 3.116, 22.044], [8.25, 8.696, 23.849], [4.756, 3.446, 23.856], [8.379, 7.948, 16.407], [4.778, 1.741, 20.06], [8.178, 6.993, 20.146], [6.48, 6.949, 18.12], [4.749, 0.637, 23.802], [10.003, 8.366, 22.04], [3.003, 8.367, 22.04], [4.839, 2.717, 16.207], [8.252, 7.254, 22.325], [2.919, 5.53, 19.69], [9.956, 6.958, 18.321], [4.752, 7.254, 22.325], [3.004, 4.59, 23.432], [3.066, 6.98, 18.321], [1.254, 5.885, 23.8], [4.661, 9.748, 19.876], [6.439, 5.621, 19.677], [9.809, 4.315, 18.063], [1.171, 4.43, 19.922], [1.249, 8.234, 18.496], [6.924, 3.422, 13.758], [8.254, 3.447, 23.856], [2.888, 9.537, 17.974], [10.0, 5.837, 21.844], [4.632, 4.448, 19.584], [8.253, 2.003, 22.332], [6.646, 4.19, 18.139], [1.252, 3.444, 23.86], [2.995, 0.588, 21.845], [8.278, 9.733, 19.958], [3.003, 5.839, 21.846], [9.998, 0.588, 21.847], [2.963, 0.442, 19.626], [4.752, 8.694, 23.853], [6.5, 0.588, 21.846], [8.227, 3.048, 18.719], [4.818, 6.969, 20.169], [1.25, 0.636, 23.804], [6.504, 5.838, 21.842], [6.506, 3.117, 22.043], [3.001, 9.842, 23.43], [2.77, 9.119, 15.573], [2.343, 7.373, 14.252], [2.638, 2.049, 15.404], [9.875, 6.227, 16.125], [3.038, 5.985, 16.156], [2.964, 1.877, 18.105], [1.199, 0.039, 15.402], [0.682, 2.583, 16.355], [2.222, 6.074, 12.006], [4.546, 8.137, 16.384], [1.296, 7.543, 16.539], [3.984, 0.15, 14.695], [9.784, 0.596, 16.056], [5.75, 0.344, 13.448], [5.045, 4.094, 14.639], [2.968, 4.305, 14.769], [5.116, 5.644, 15.877], [2.511, 4.514, 17.758], [6.42, 7.276, 15.692], [8.395, 0.928, 13.941]]}, "structure_after_r2SCAN": {"cell_angstrom": [10.5, 10.5, 29.0], "elements": "O O O O O O O O O O Si O O Si O Si O Si Si Si O O Si O Si Si O O O O O O O O O Si Si Si Si O O O O Si Si Si Si O O O O O O Si O Si Si Si O Si Si O O O Si O O O O O O O Hf O O Hf O O O Hf Hf O Hf O Hf Hf Hf Hf O Hf O O Hf O O O Hf Hf Hf O O O O O O O O O O O O Hf Hf O Hf Hf O O O Hf O O Hf O O O O O Hf O O O O O O Hf O O Hf O O O O Hf Lu O Pm Pm Lu O O O O O O O Pm Pm Lu O O O Lu O", "tags": "00000010100110011001011100111000000101111111001101010010101110101011111111121122221111221121212211222221111222121122121111112121212212212211222211111111111111111111", "positions_angstrom": [[5.554, 1.892, 6.117], [6.562, 4.452, 5.608], [10.26, 9.547, 7.554], [0.335, 1.472, 8.673], [4.855, 10.169, 7.481], [3.696, 0.195, 5.14], [7.366, 3.956, 10.142], [0.95, 10.071, 5.227], [1.653, 8.903, 12.189], [6.982, 8.707, 7.582], [5.445, 3.518, 6.411], [7.516, 5.624, 14.833], [5.939, 8.528, 13.396], [2.313, 3.588, 6.044], [0.058, 5.784, 7.82], [4.805, 6.674, 9.741], [10.252, 7.083, 12.621], [0.138, 5.9, 6.205], [1.889, 1.726, 8.276], [6.175, 7.439, 12.225], [4.656, 7.613, 8.386], [1.193, 4.566, 9.877], [1.393, 7.343, 12.638], [9.492, 3.636, 9.044], [2.177, 0.62, 5.601], [10.296, 10.442, 8.883], [5.95, 9.668, 17.789], [1.866, 1.101, 11.835], [9.057, 2.254, 11.417], [8.821, 9.131, 5.524], [3.919, 3.954, 5.953], [5.776, 3.847, 8.001], [0.394, 7.495, 5.855], [2.238, 0.575, 7.209], [6.264, 9.827, 5.341], [7.435, 0.127, 9.957], [7.304, 8.705, 5.969], [3.108, 1.952, 11.144], [10.311, 5.041, 9.227], [2.981, 3.592, 11.458], [8.871, 10.043, 9.537], [6.183, 5.917, 9.623], [5.013, 7.595, 11.075], [2.465, 4.976, 10.755], [7.601, 5.665, 6.051], [6.919, 4.729, 8.805], [8.731, 0.929, 12.36], [7.427, 0.253, 11.586], [7.612, 5.646, 7.673], [3.591, 5.63, 9.797], [9.173, 5.46, 5.604], [10.038, 10.486, 12.24], [2.057, 3.175, 7.592], [10.387, 9.056, 6.011], [0.865, 9.901, 9.988], [5.102, 0.3, 5.997], [7.202, 4.892, 13.424], [5.566, 8.991, 8.347], [9.548, 6.069, 10.238], [0.997, 10.247, 11.572], [8.463, 2.8, 10.012], [7.103, 7.134, 5.514], [5.975, 5.91, 12.827], [1.957, 2.213, 5.178], [9.02, 6.447, 11.73], [1.336, 4.87, 5.694], [6.114, 9.741, 9.686], [8.533, 5.094, 12.488], [4.49, 1.48, 11.764], [7.741, 7.468, 11.684], [2.889, 1.708, 9.543], [7.59, 1.613, 9.294], [4.393, 3.144, 17.843], [0.725, 9.966, 19.529], [7.682, 4.699, 19.709], [0.678, 7.499, 21.923], [9.491, 9.763, 17.658], [6.082, 1.924, 17.83], [7.678, 6.133, 23.399], [9.428, 4.834, 23.028], [4.18, 2.25, 21.926], [4.18, 6.13, 23.396], [9.411, 5.807, 19.402], [7.659, 1.994, 19.856], [0.599, 3.258, 17.939], [7.667, 8.522, 18.085], [5.926, 10.083, 23.025], [5.931, 4.837, 23.026], [9.225, 1.928, 17.866], [5.924, 0.562, 19.327], [5.926, 8.61, 21.634], [0.665, 1.992, 19.673], [0.677, 2.248, 21.928], [0.69, 7.214, 19.775], [0.677, 8.939, 23.448], [7.676, 0.881, 23.403], [4.194, 8.498, 18.078], [9.462, 0.561, 19.363], [9.426, 10.084, 23.026], [2.429, 3.36, 21.642], [9.428, 3.36, 21.64], [7.675, 8.94, 23.446], [4.181, 3.69, 23.453], [7.865, 8.132, 16.043], [4.202, 1.984, 19.663], [7.616, 7.236, 19.752], [5.951, 7.156, 17.731], [4.174, 0.881, 23.398], [9.428, 8.61, 21.636], [2.428, 8.611, 21.636], [4.364, 2.873, 15.837], [7.677, 7.498, 21.921], [2.371, 5.744, 19.33], [9.421, 7.218, 17.972], [4.177, 7.499, 21.922], [2.429, 4.834, 23.028], [2.512, 7.154, 17.929], [0.679, 6.129, 23.397], [4.113, 9.983, 19.501], [5.888, 5.844, 19.3], [9.29, 4.568, 17.636], [0.606, 4.668, 19.531], [0.726, 8.447, 18.086], [6.505, 3.467, 13.498], [7.679, 3.691, 23.453], [2.394, 9.71, 17.58], [9.425, 6.081, 21.441], [4.098, 4.686, 19.268], [7.678, 2.248, 21.928], [6.061, 4.43, 17.765], [0.677, 3.688, 23.456], [2.42, 0.832, 21.442], [7.729, 9.981, 19.55], [2.428, 6.083, 21.442], [9.424, 0.832, 21.443], [2.424, 0.641, 19.236], [4.178, 8.938, 23.449], [5.925, 0.832, 21.442], [7.66, 3.29, 18.291], [4.267, 7.215, 19.774], [0.675, 0.88, 23.4], [5.93, 6.082, 21.438], [5.931, 3.361, 21.639], [2.426, 10.086, 23.026], [2.389, 9.243, 15.172], [2.126, 7.309, 14.041], [2.247, 2.119, 15.21], [9.372, 6.475, 15.859], [2.567, 6.055, 15.822], [2.423, 2.028, 17.69], [0.887, 0.207, 15.043], [0.235, 2.743, 16.014], [2.046, 6.181, 11.73], [4.086, 8.236, 16.037], [0.767, 7.751, 16.132], [3.685, 0.301, 14.443], [9.497, 0.808, 15.792], [5.575, 0.484, 13.427], [4.49, 4.167, 14.165], [2.421, 4.317, 14.452], [4.593, 5.705, 15.438], [2.098, 4.619, 17.457], [5.93, 7.316, 15.422], [8.194, 1.046, 13.855]]}, "notes_on_the_results": {"known_limit": "Where our DFT code holds a lanthanide's 4f shell in the core, it uses pslibrary's PAW files with an added f projector. That projector was set by agreement with VASP, so a repeat in VASP isn't wholly independent. "}, "run_times": ["melt and quench of 2 cells with the learned potential PET-MAD, 64 runs (164 atoms): 2,799 to 5,466 s each on 4 vCPUs (AMD EPYC, Intel Xeon).", "r²SCAN relaxation in our DFT code, 128 runs (164 atoms): 192 to 1,588 s each on 16 vCPUs (AMD EPYC, Intel Xeon).", "HSE06 single point in our DFT code, 4 runs (164 atoms): 889 to 1,066 s each on 16 vCPUs (Intel Xeon)."]}